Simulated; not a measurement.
{"formula": "ScV2Pd9", "space_group": "P4/mmm", "property": "Bader charges", "method": {"name": "r²SCAN, with Bader's analysis of the density", "program": "our DFT code", "known_error": "In our tests on over 100 crystals, our DFT code's and VASP's mean charges of an element differed by 0.01 e in the median, and by about 0.3 e at most, in perchlorates, where our DFT code's match a calculation with all the electrons."}, "notes": ["Sites are numbered by element in the order of the structure's list, and are given only where an element's atoms differ by 0.05 e or more.", "A Bader charge is not an oxidation state: in a salt it's usually smaller, and in an alloy it also counts how the atoms share the space.", "Our own script averages the atoms' charges, and gives any maximum of the density on a bond between two like atoms of a non-metal or metalloid to those atoms.", "Electrons between the atoms, as in an electride, count as an atom's unless the density has a maximum there.", "The remaining notes are on the crystal's structure and ground state.", "r²SCAN can give a metal moments that are too large, or that the real one lacks, and can choose the wrong order."], "structure": {"cell": {"a": 3.897, "c": 11.811}, "sites": [["Sc", "1a", 0, 0, 0], ["V", "2g", 0, 0, 0.3332], ["Pd", "1c", 0.5, 0.5, 0], ["Pd", "2e", 0, 0.5, 0.5], ["Pd", "2h", 0.5, 0.5, 0.3364], ["Pd", "4i", 0, 0.5, 0.1736]], "relaxed_in": "r²SCAN", "starting_structure": "a calculated one from the Alexandria database"}, "values": {"mean_charges_e": {"Sc": 1.66, "V": 1.28, "Pd": -0.47}, "charges_of_unlike_sites_e": {"Pd1": -0.59, "Pd2": -0.42, "Pd3": -0.41, "Pd4": -0.49}, "mean_basin_volumes_Å3": {"Sc": 9.8, "V": 10.2, "Pd": 16.6}}, "ground_state": {"method": "r²SCAN", "program": "our DFT code", "energy_above_hull_meV_per_atom": 2, "magnetic_order": "antiferromagnetic"}, "run_times": {"this_property": ["Our DFT code, r²SCAN single point with Bader charges (24 atoms, 243 k-points, spin-polarised): 72 s on 16 vCPUs (AMD EPYC)."]}}